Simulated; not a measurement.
{"formula": "V(CO3)2", "space_group": "P2_1/c", "property": "dielectric response", "method": {"name": "r²SCAN+U (U = 1 eV on V) finite displacements for the vibrations and the Born charges, by forces and Berry phases, and HSE06 perturbation theory for the electronic permittivity, at 0 K, in its magnetic order", "program": "dft", "known_error": "In our tests of this method on magnetic insulators in which HSE06 gave a value, most of them with a U, the electronic permittivity was typically 5% from the measured one (12 crystals, whose mean errors reached 10%), and the static one typically 7% (15, many measured at room temperature, whose mean errors reached 21%)."}, "notes": ["Perturbation theory here doesn't take r²SCAN with spin, so the electronic permittivity is HSE06's, on the same structure.", "The indices and the reflectance, at normal incidence, hold well below the gap and above the vibrations, and the polarisability is by Clausius and Mossotti's relation. A single permittivity is a mean over directions, and the single index and the reflectance follow from the mean electronic permittivity. The principal indices are listed lowest first, and the birefringence is their spread.", "Tensors have x along a and y in the plane of a and b, and a Born tensor is that of the atom at its site's listed position, with a row for each direction of the field. An element's sites are numbered in the structure's order.", "The listed frequencies are harmonic, at Γ and transverse, with each degenerate set given once. Stability away from Γ wasn't calculated.", "The remaining notes are on the crystal's structure and ground state.", "r²SCAN+U can choose the wrong magnetic order, or give one to a crystal that really has none.", "A U can give moments to a compound with one d electron that really has none, as it does the metal SrVO₃, and VO₂, whose ions really pair."], "caution": "Some of these results are doubtful; see the notes after them.", "structure": {"cell": {"a": 4.556, "b": 5.454, "c": 9.163, "beta": 120.24}, "sites": [["V", "2a", 0, 0, 0], ["C", "4e", 0.331, 0.2306, 0.8251], ["O", "4e", 0.0717, 0.1941, 0.8376], ["O", "4e", 0.3093, 0.2043, 0.1863], ["O", "4e", 0.3654, 0.7021, 0.5449]], "relaxed_in": "r²SCAN+U (U = 1 eV on V)", "starting_structure": "a calculated one from the Alexandria database"}, "values": {"static_permittivity": 14.6, "electronic_permittivity": 3.93, "ionic_permittivity": 10.7, "refractive_index": 1.98, "principal_refractive_indices": [1.766, 2.01, 2.155], "birefringence": 0.39, "reflectance_below_the_gap": 0.109, "electronic_polarisability_Å3_per_formula_unit": 11.6, "static_permittivity_tensor": [[17.7, 0, 4.6], [0, 9.34, 0], [4.6, 0, 16.8]], "electronic_permittivity_tensor": [[4.41, 0, 0.29], [0, 3.12, 0], [0.29, 0, 4.28]], "born_charges_e": [{"site": "V", "mean": 5.94, "tensor": [[6.68, -0.52, -0.86], [-0.47, 4.99, 1.18], [2.14, -0.21, 6.14]]}, {"site": "C", "mean": 3.29, "tensor": [[4.41, 0.09, 1.71], [0.69, 1.16, -2.18], [-0.93, -0.97, 4.31]]}, {"site": "O1", "mean": -1.89, "tensor": [[-3.21, -0.76, 0.45], [-0.77, -0.98, 0.7], [1.01, 0.71, -1.47]]}, {"site": "O2", "mean": -2.12, "tensor": [[-1.23, -0.05, -0.3], [0.19, -1.35, -2.11], [0.26, -1.35, -3.79]]}, {"site": "O3", "mean": -2.25, "tensor": [[-3.31, -1.08, -1.43], [-1.12, -1.31, -0.75], [-1.4, -0.75, -2.13]]}], "infrared_active_frequencies_cm-1": [131, 137, 168, 202, 211, 248, 248, 256, 263, 330, 337, 367, 374, 484, 489, 685, 688, 733, 743, 794, 804, 1127, 1141, 1295, 1312, 1458, 1484], "permittivity_that_each_adds": [0.34, 0.0, 0.12, 0.01, 1.51, 0.0, 0.55, 0.87, 0.99, 0.02, 1.82, 2.19, 0.58, 0.1, 0.13, 0.15, 0.04, 0.0, 0.06, 0.06, 0.01, 0.1, 0.0, 0.52, 0.09, 0.38, 0.05], "other_optical_frequencies_cm-1": [56, 135, 174, 197, 248, 253, 272, 315, 336, 363, 404, 431, 689, 702, 716, 723, 793, 811, 1132, 1144, 1295, 1360, 1481, 1584], "highest_polar_longitudinal_frequency_cm-1": 1664}, "ground_state": {"method": "r²SCAN+U", "program": "dft", "energy_above_hull_meV_per_atom": 53, "magnetic_order": "ferromagnetic"}, "notes_on_the_results": {"notes": ["Of the 10.7 that the ions add to the mean permittivity, 2.19 comes from the vibration at 367 cm⁻¹ (kinetic energy 55% O and 39% V), 1.82 from that at 337 cm⁻¹ (49% V and 47% O) and 1.51 from that at 211 cm⁻¹ (65% O, 22% V and 13% C). The lowest vibration that adds 0.1 or more is at 131 cm⁻¹ (64% O and 34% V), and adds 0.34. The polar vibrations' mean frequency, weighted by what each adds and taken over inverse squares, is 283 cm⁻¹.", "The lowest optical vibration's kinetic energy is 82% O and 18% C, and the highest one's 69% C and 31% O.", "Where the gap without exact exchange is narrow or closed, as it is here, HSE06's electronic permittivity can be far off.", "The structure's symmetry forbids piezoelectricity.", "For comparison, the crystal was relaxed again and calculated wholly in PBEsol, with a U of 2.4 eV on V. Its volume there is 6.4% larger. Its gap on the k-mesh is then 1.13 eV. That gives a mean electronic permittivity of 4.64 and a static one of 14.6, with the lowest vibration at 44 cm⁻¹. That relaxation, and any run in PBEsol with phonons or Berry phases, count in this record's times, but not in its values."]}, "run_times": {"this_property": ["r²SCAN+U finite-difference Γ-point phonons with their ground state (18 atoms, 120 k-points, spin-polarised): 9.0 min on 16 vCPUs (Intel Xeon).", "r²SCAN+U single point with Berry-phase polarisation, 28 runs (18 atoms, 280 k-points, spin-polarised): 22 s to 1.8 min each on 16 vCPUs (Intel Xeon), summing to 27 min.", "HSE06 single point (18 atoms, 40 k-points, spin-polarised): 2.8 min on 16 vCPUs (Intel Xeon).", "HSE06 DFPT permittivity and Born charges with their ground state (18 atoms, 40 k-points, further k-points of its own for the field's response, spin-polarised): 2.8 min on 32 vCPUs (AMD EPYC).", "PBEsol+U single point, 4 runs (18 atoms, spin-polarised): from 8 s (24 k-points, light settings) to 15 s (48 k-points) on 4 vCPUs (Intel Xeon), summing to 47 s.", "PBEsol+U single point (18 atoms, 200 k-points, spin-polarised): 13 s on 16 vCPUs (AMD EPYC).", "PBEsol+U search for the lowest filling of the orbitals, 2 runs (18 atoms, 18 k-points, spin-polarised, light settings): 7 to 80 s each on 4 vCPUs (Intel Xeon).", "PBEsol+U relaxation, 2 runs (18 atoms, spin-polarised): 11 s (54 k-points, 2 steps) and 17 s (48 k-points, 11 steps) on 16 vCPUs (AMD EPYC).", "PBEsol+U single point with band energies, 3 runs (18 atoms, 200 k-points, spin-polarised): from 10 s (bands at 15 k-points) to 18 s (bands at 102 k-points) on 16 vCPUs, summing to 40 s.", "PBEsol+U DFPT Γ-point phonons, permittivity and Born charges with their ground state (18 atoms, 120 k-points, further k-points of its own for the field's response, spin-polarised): 2.2 min on 16 vCPUs (Intel Xeon).", "Together these used 13 vCPU-hours."]}}